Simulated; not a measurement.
{"formula": "MgCoIrAl", "space_group": "F-43m", "property": "magnetic moments under pressure", "method": {"name": "r²SCAN, from cells of slightly less and more volume with the shape and atoms relaxed, at 0 K", "program": "dft", "known_error": "In our tests of r²SCAN on three strongly magnetic metals, the net moment's fall with pressure was within 12% of the measured one in two of them, but three times too small in YFe₂, and in 29 crystals whose d ln m/d ln V was 1 or more, another meta-GGA found no magnetic order in half, and typically differed by a factor of two in the rest."}, "notes": ["The values leave out spin–orbit coupling.", "The remaining notes are on the crystal's structure and ground state.", "r²SCAN puts the magnetic metals Cr, Fe and Co too low in energy beside many of their compounds, so one that has been made can seem unstable, most of all where that element is among its competing phases.", "r²SCAN can give a metal moments that are too large, or that the real one lacks, and can choose the wrong order."], "values": {"log_moment_slope_with_log_volume": 2.0, "hydrostatic_bulk_modulus_GPa": 149}, "structure": {"cell": {"a": 5.995}, "sites": [["Mg", "4a", 0, 0, 0], ["Co", "4c", 0.25, 0.25, 0.25], ["Ir", "4d", 0.75, 0.75, 0.75], ["Al", "4b", 0.5, 0.5, 0.5]], "relaxed_in": "r²SCAN", "starting_structure": "a calculated one from the Open Quantum Materials Database"}, "ground_state": {"method": "r²SCAN", "program": "dft", "energy_above_hull_meV_per_atom": 88, "magnetic_order": "antiferromagnetic"}, "notes_on_the_results": {"notes": ["With 2% less and more volume (steps of 0.02 in ln V), and the shape and atoms relaxed, in the same magnetic order, the pressure changes by +3.10 and −2.85 GPa, which is a bulk modulus of 149 GPa.", "The integral of the spin density's size, which is 0.42 μB per atom, changes by −4.16% when squeezed and by +3.82% when stretched, so d ln m/d ln V is 2.00."]}, "run_times": {"this_property": ["r²SCAN relaxation in a fixed cell, 5 runs (8 atoms, 864 k-points, spin-polarised): from 12 s (1 step) to 35 s (3 steps) on 16 vCPUs (Intel Xeon), summing to 1.9 min."]}}